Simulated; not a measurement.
{"formula": "ScZr2Cu4Si4", "space_group": "Immm", "property": "orbital make-up of the electronic states", "method": {"name": "r²SCAN, with Löwdin's projections of the states", "program": "our DFT code", "known_error": "In our tests on 61 crystals, our DFT code and VASP agreed within 0.05 eV on a centre and 1 point on a share nine times in ten, but another choice of orbitals often changes a share by 10 to 60% of itself, and typically moves a centre by 0.1 eV, or by 0.3 for an early metal's d and 0.7 for a metal's p."}, "notes": ["Our DFT code projects the states on free atoms' orbitals, made orthogonal by Löwdin's method, and our own script averages over energy, so counts and shares are approximate.", "A shell's centre is the mean energy of the middle 80% of its filled states, over all its element's atoms, and its marks are the means around their 10% and 90% points. Its count includes its share of the bonds, so a formally empty shell has one too.", "Energies are from the Fermi level, and states are counted down to −12 eV, or −17 for Sc 3d, Zr 4d and Si 3p. A shell may have gaps between its marks, so its centre is a mean and needn't be a level. Weight in a distant band can pull a mark far out, and the centre too.", "Densities of states are of both spins, and are converged to about 5%, except beside narrow peaks and in dips. Those at the Fermi level are averaged over about 0.1 eV, so beside a steep edge they take in its tail.", "The rest of the states lies in shells that aren't named, such as most elements' outer s, or in no orbital, as between the atoms. Most metals' empty p shells aren't projected on, so their neighbours' counts and shares take in part of that weight.", "The d shell of Sc is wide enough to take in part of the neighbours' states, so its weight in the filled states and at the Fermi level can be too high."], "values": {"filled_shells": {"Sc 3d": {"electrons_per_atom": 2.0, "centre_eV": -2.27, "lower_mark_eV": -6.4, "upper_mark_eV": -0.3}, "Zr 4d": {"electrons_per_atom": 3.3, "centre_eV": -3.02, "lower_mark_eV": -7.5, "upper_mark_eV": -0.6}, "Cu 3d": {"electrons_per_atom": 9.7, "centre_eV": -4.22, "lower_mark_eV": -5.3, "upper_mark_eV": -2.9}, "Si 3p": {"electrons_per_atom": 3.3, "centre_eV": -3.86, "lower_mark_eV": -6.8, "upper_mark_eV": -1.4}}, "states_at_the_fermi_level_per_eV_per_atom": 0.35, "mean_states_per_eV_per_atom_in_ranges_from_the_fermi_level": {"−1.5 to 0 eV": 0.31, "−0.3 to 0 eV": 0.32, "0 to 0.3 eV": 0.44, "0 to 1.5 eV": 0.43}, "shares_at_the_fermi_level_percent": {"Zr 4d": 44, "Sc 3d": 20, "Si 3p": 15, "Cu 3d": 9, "the rest": 13}, "states_at_the_fermi_level_per_eV_per_atom_of_its_element": {"Sc 3d": 0.75, "Zr 4d": 0.83, "Cu 3d": 0.084, "Si 3p": 0.14}}, "structure": {"cell": {"a": 3.937, "b": 6.388, "c": 13.048}, "sites": [["Sc", "2a", 0, 0, 0], ["Zr", "4j", 0.5, 0, 0.3754], ["Cu", "8l", 0, 0.3073, 0.329], ["Si", "4h", 0, 0.1904, 0.5], ["Si", "4i", 0, 0, 0.2155]], "relaxed_in": "r²SCAN", "starting_structure": "a calculated one from the Open Quantum Materials Database"}, "ground_state": {"method": "r²SCAN", "program": "our DFT code", "energy_above_hull_meV_per_atom": 16, "magnetic_order": "none"}, "notes_on_the_results": {"notes": ["Within 1.5 eV of the Fermi level the density of states, per eV and atom and averaged over about 0.1 eV, is highest (0.54) at the lower end of that range. Within 1.5 eV of the Fermi level it is lowest (0.18) at −0.60 eV."]}, "run_times": {"this_property": ["Our DFT code, r²SCAN single point with density of states (11 atoms, 10×10×10 k-mesh, 17×17×17 k-mesh for the density of states): 62 s on 16 vCPUs (AMD EPYC)."]}}